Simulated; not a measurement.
{"formula": "LaF3", "space_group": "P6_3cm", "property": "Seebeck coefficient against doping and temperature", "of": {"carriers": "holes"}, "method": {"name": "Boltzmann equation at a constant relaxation time, on HSE06's bands with spin–orbit coupling, as our own script fitted them to its levels and r²SCAN's", "program": "The DFT code and BoltzTraP2 26.3.1", "known_error": "In our only tests with gaps over 1 eV in r²SCAN, on three oxides and TiCoSb, whose gaps reach 2.2 eV, it fell short of all 14 measured coefficients, typically by a third."}, "notes": ["BoltzTraP2 interpolated the bands from 43 k-points that symmetry leaves distinct, and misses further points near the edges by about 1 meV.", "Each mass is that of one parabolic band with as many holes and the same conductivity or Seebeck coefficient.", "The values without an axis are for grains of all orientations side by side.", "While one sign of carrier conducts, the coefficient depends on how the relaxation time changes with energy, and not on its length. The second set of values has scattering in proportion to the density of states, which in doped crystals missed measurements by more, nearly always falling short, and sometimes had the wrong sign.", "Doping only moves the Fermi level in the static crystal's bands, which is crude at 10²¹ per cm³. Phonon drag and polarons are left out, and whether the crystal can be so doped or so heated isn't calculated.", "The remaining notes are on the crystal's structure and ground state.", "The gap of a halide in r²SCAN is typically 25 to 35% too narrow, by our tests."], "caution": "Some of these results are doubtful; see the notes after them.", "values": {"net_doping_per_cm3": [1e+18, 1e+19, 1e+20, 1e+21], "seebeck_coefficient_microvolt_per_K": {"300 K": [615, 417, 228, 86], "600 K": [734, 536, 340, 166], "900 K": [804, 605, 408, 219]}, "seebeck_coefficient_with_scattering_by_density_of_states_microvolt_per_K": {"300 K": [542, 344, 157, 18], "600 K": [649, 451, 255, 77], "900 K": [720, 522, 324, 134]}, "seebeck_coefficient_by_axis_microvolt_per_K": {"a": {"300 K": [598, 401, 210, 48], "600 K": [706, 508, 312, 141], "900 K": [792, 594, 398, 215]}, "c": {"300 K": [620, 422, 234, 94], "600 K": [740, 542, 347, 171], "900 K": [806, 608, 410, 220]}}, "conductivity_over_relaxation_time_1e18_per_ohm_m_s": {"300 K": [0.013, 0.13, 1.3, 8.9], "600 K": [0.0081, 0.081, 0.79, 6.3], "900 K": [0.0049, 0.049, 0.48, 4.2]}, "conductivity_over_relaxation_time_by_axis_1e18_per_ohm_m_s": {"a": {"300 K": [0.0046, 0.046, 0.42, 2.3], "600 K": [0.0023, 0.023, 0.22, 1.5], "900 K": [0.0013, 0.012, 0.12, 1.0]}, "c": {"300 K": [0.031, 0.31, 3.0, 22], "600 K": [0.02, 0.2, 1.9, 16], "900 K": [0.012, 0.12, 1.2, 11]}}, "fermi_level_below_the_valence_band_top_eV": {"300 K": [-0.12, -0.06, 0.0, 0.1], "600 K": [-0.32, -0.2, -0.08, 0.06], "900 K": [-0.56, -0.38, -0.2, -0.01]}, "conductivity_mass_in_electron_masses": {"300 K": [2.1, 2.1, 2.2, 3.2], "600 K": [3.5, 3.5, 3.6, 4.5], "900 K": [5.7, 5.7, 5.8, 6.6]}, "seebeck_mass_in_electron_masses": {"300 K": [2.6, 2.6, 2.6, 3.0], "600 K": [3.2, 3.2, 3.3, 3.5], "900 K": [3.7, 3.7, 3.7, 3.8]}, "highest_power_factor_over_relaxation_time_1e10_W_per_m_K2_s": {"300 K": 7.8, "600 K": 17, "900 K": 20}, "doping_at_that_power_factor_per_cm3": {"300 K": 3e+20, "600 K": 1e+21, "900 K": 1e+21}, "seebeck_coefficient_at_that_power_factor_microvolt_per_K": {"300 K": 147, "600 K": 166, "900 K": 219}, "gap_of_these_bands_eV": 9.69}, "structure": {"cell": {"a": 7.179, "c": 7.348}, "sites": [["La", "6c", 0.3267, 0, 0], ["F", "2a", 0, 0, 0.0716], ["F", "4b", "1/3", "2/3", 0.4537], ["F", "6c", 0.2802, 0, 0.3312], ["F", "6c", 0.3755, 0, 0.6686]], "relaxed_in": "r²SCAN", "starting_structure": "a calculated one from the Materials Project"}, "ground_state": {"method": "r²SCAN", "program": "dft", "energy_above_hull_meV_per_atom": 0, "magnetic_order": "none"}, "notes_on_the_results": {"notes": ["The bands are r²SCAN's, corrected by a fit to HSE06's own levels at 36 k-points. Near the edges the fit misses a point that is left out of it by about 3 meV, on average.", "The bands have a gap of 9.69 eV, against a gap of 6.95 eV in r²SCAN with spin–orbit coupling. HSE06 places f bands only roughly, so these results would be unreliable if the narrow f bands of La lay near a band edge, which this calculation doesn't tell.", "Within 0.3 eV of their top, the valence bands have maxima at Γ (one valley), at Γ (one valley, 0.16 eV lower), at Γ (one valley, 0.18 eV lower) and at Γ (one valley, 0.24 eV lower). Near the conduction band's bottom the fit misses one of HSE06's own levels by 75 meV.", "The highest power factor is sought among the dopings of 10¹⁷ to 10²¹ per cm³ that give the coefficient the carriers' own sign, and leave the Fermi level within 0.5 eV of the gap. At 600 and 900 K it is still rising at one of those limits."]}, "run_times": {"this_property": ["r²SCAN+SOC single point with band energies, 4 runs (24 atoms, 48 k-points): from 13 s (bands at 5 k-points) to 72 s (bands at 52 k-points) on 16 vCPUs, summing to 2.1 min.", "Gaussian-process model of a hybrid's correction to the bands, 3 runs: 2 to 3 s each on 4 vCPUs (AMD EPYC), summing to 8 s.", "HSE06+SOC single point with band energies, 5 runs (24 atoms, 3×3×3 k-mesh, bands at 6 k-points, light settings): 5.0 to 6.4 min each on 32 vCPUs (Intel Xeon), summing to 29 min.", "BoltzTraP2, band interpolation and Boltzmann transport (24 atoms, 102 bands, 43 irreducible k-points): 18 s on 4 vCPUs (AMD EPYC).", "BoltzTraP2, band interpolation and search for valleys (24 atoms, 102 bands, 43 irreducible k-points): 6 s on 4 vCPUs (AMD EPYC).", "Together these used 16 vCPU-hours."]}}